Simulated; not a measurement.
{"material": "CuAl on AlN(0001)", "family": "contacts to nitride semiconductors", "design": {"semiconductor": "AlN", "face": "(0001)", "contact": "CuAl"}, "name": "CuAl on AlN(0001)", "semiconductor": "AlN", "semiconductor_face": "(0001)", "contact": "CuAl", "contact_structure": "relaxed from COD 9017528", "contact_space_group": "C2/m", "spin": "none, so any magnetic order is left out", "terminating_element": null, "segregated_element": null, "method": "Periodic cells of alternating semiconductor and contact, each with two interfaces and its own orientation of the contact, which takes the strain. The learned potential PET-MAD chose each cell's endings and arrangement. Our DFT code then relaxed all but the semiconductor's middle in r²SCAN (PAW, 480 eV). A barrier joins r²SCAN's Fermi level to the bulk's HSE06 band edges through the electrostatic potential in that middle, with spin–orbit coupling in the valence edge. It is the named face's, and the interface energy is the mean of that face's and the opposite one's. The interface energy is against the bulk semiconductor and the strained contact, whose strain energy is the learned potential's, at the chemical potentials given, which are in the middle of any range that is left free, and against the pure element for any added atoms. That with no reservoir has each cell at the potentials that favour it least, of those that the two crystals allow. A relaxation has settled once its forces are under 0.12 eV/Å and the next step promises under 0.03 eV, or once they are under 0.35 eV/Å and two steps have gained under 0.03 eV.", "check_against_measurements": {"summary": "This method failed its comparison with measurements on such contacts. Against published electron barriers of 13 contacts on GaN and AlN, it was 1.16 eV off (root mean square), though studies of n-type and p-type layers differ by more than that among themselves. Within one study, the difference between two contacts was 1.00 eV off, which is worse than the 0.42 eV of predicting none. AlGaN₂, BN, most compounds and interface energies are unchecked. That comparison came before the search was made to favour stoichiometric faces, and a rerun of most of its cases was still worse than predicting none. The calculated gaps of GaN and AlN are 3.15 and 5.61 eV, against a measured 3.43 (Liu et al., MRS Proceedings) and 6.02 (Physical Review B 82, 075208, 2010). So these values are this method's, and aren't known to be a real contact's.", "properties": {}}, "notes": ["with one cell, the barrier is that of the arrangement found, and another search could give a different one", "on this polar face the barrier is rough, as the potential's slope in the semiconductor's middle is followed in a straight line to the face", "every interface is clean and at 0 K; the search lets the outer 3 to 4 Å of each crystal mix, which for a reactive metal can take up most or all of the contact, as that may be only 11 Å thick", "the search is short and can miss the lowest arrangement, and the barriers have no image lowering or band bending", "the k-mesh is shifted to leave out the zone's centre, so states at a band's very edge aren't sampled; a negative barrier means that the Fermi level lies in the band, and its size is rough", "VASP supplied the band edges' small steps from the k-mesh to the true extrema, and the spin–orbit shift", "in choosing the cells, any more or less N than a stoichiometric face has was priced at whichever end of the semiconductor's range of chemical potentials favours it least", "the search could add or remove outer atoms, so the element that meets the contact needn't be the one that usually ends this face"], "electron_barrier_eV": 2.3, "hole_barrier_eV": 3.31, "hse06_band_gap_eV": 5.61, "interface_energy_J_per_m2": 1.96, "interface_energy_with_no_reservoir_J_per_m2": 1.96, "values_are": "means over the cells", "cells_without_a_result": 0, "barrier_standard_error_eV": 0.27, "barrier_standard_error_is": "from the 0.27 eV by which such a contact's cells usually scatter", "chemical_potentials_against_the_elements_eV": {"Al": -0.24, "N": -3.02, "Cu": -0.24}, "cells": [{"contact_face": "(100)", "contact_strains_percent": [3.9, 1.1], "area_angstrom2": 58.5, "formula": "Al97Cu34N63", "electron_barrier_eV": 2.3, "hole_barrier_eV": 3.31, "interface_energy_J_per_m2": 1.96, "rough_electron_barrier_at_the_opposite_face_eV": 2.38, "k_mesh": [4, 4, 1], "largest_force_eV_per_angstrom": 0.039, "relaxation_settled": true, "thickest_mixed_layer_angstrom": 0.0, "contact_atoms": 68, "contact_atoms_over_3.6_angstrom_from_the_semiconductors": 48, "structure_from_the_learned_potential": {"lattice_angstrom": [[-1.553, 8.069, 0.0], [-6.212, -5.38, 0.0], [1.964, 2.173, 39.333]], "species": ["Al", "Al", "Cu", "Al", "Al", "Cu", "Cu", "Al", "Cu", "Al", "Cu", "Cu", "Al", "Al", "Al", "Al", "N", "N", "N", "N", "N", "N", "N", "Al", "Al", "Al", "Al", "Al", "Al", "Al", "N", "N", "N", "N", "N", "N", "N", "Al", "Al", "Al", "Al", "Al", "Al", "Al", "N", "N", "N", "N", "N", "N", "N", "Al", "Al", "Al", "Al", "Al", "Al", "Al", "N", "N", "N", "N", "N", "N", "N", "Al", "Al", "Al", "Al", "Al", "Al", "Al", "N", "N", "N", "N", "N", "N", "N", "Al", "Al", "Al", "Al", "Al", "Al", "Al", "N", "N", "N", "N", "N", "N", "N", "Al", "Al", "Al", "Al", "Al", "Al", "Al", "N", "N", "N", "N", "N", "N", "N", "Al", "Al", "Al", "Al", "Al", "Al", "Al", "N", "N", "N", "N", "N", "N", "N", "Al", "Al", "Al", "Al", "Al", "Al", "Al", "N", "N", "N", "N", "N", "N", "N", "Al", "Al", "Al", "Al", "Al", "Al", "Al", "Cu", "Cu", "Cu", "Cu", "Al", "Al", "Al", "Al", "Cu", "Cu", "Cu", "Cu", "Al", "Al", "Al", "Al", "Cu", "Cu", "Al", "Al", "Cu", "Cu", "Cu", "Cu", "Al", "Al", "Al", "Al", "Cu", "Cu", "Cu", "Cu", "Al", "Al", "Al", "Al", "Cu", "Cu", "Al", "Al", "Cu", "Cu", "Cu", "Cu", "Al", "Al", "Al", "Al", "Cu", "Cu", "Cu", "Cu"], "cartesian_positions_angstrom": [[-6.105, -2.446, -14.929], [-3.075, 0.356, -14.732], [-2.989, 6.528, -14.377], [-3.565, 3.981, -14.421], [-6.656, 1.279, -14.412], [-6.123, 3.77, -14.041], [-1.296, 4.471, -13.452], [-3.72, -1.958, -13.279], [-4.517, 1.963, -13.215], [-0.676, 0.5, -13.094], [-5.845, -2.616, -12.484], [-3.052, 0.176, -12.235], [-2.108, 2.579, -12.169], [-5.688, -0.032, -12.16], [-2.952, 5.512, -12.126], [-6.14, 3.504, -11.459], [-4.696, -2.83, -10.328], [-7.634, 2.72, -10.323], [-6.136, -0.033, -10.29], [-1.659, 2.69, -10.286], [-3.064, 5.425, -10.277], [-4.774, 2.766, -10.266], [-3.093, -0.004, -10.234], [-1.493, -0.819, -9.724], [-4.601, -0.986, -9.704], [-1.518, 4.477, -9.695], [-3.215, 1.785, -9.685], [-6.302, -3.581, -9.642], [-4.61, 4.528, -9.61], [-6.202, 1.72, -9.582], [-1.526, -0.883, -7.816], [-1.544, 4.484, -7.806], [-4.654, -0.931, -7.806], [-3.138, 1.802, -7.791], [-6.238, -3.583, -7.772], [-4.644, 4.502, -7.755], [-6.211, 1.771, -7.732], [-3.103, -0.006, -7.204], [-3.083, 5.402, -7.171], [-1.581, 2.693, -7.172], [-4.668, -2.697, -7.16], [-6.198, -0.03, -7.16], [-0.002, 0.002, -7.156], [-4.663, 2.695, -7.15], [-4.662, -2.694, -5.277], [-6.208, -0.01, -5.277], [-3.105, -0.004, -5.3], [-4.66, 2.692, -5.271], [-0.001, 0.001, -5.274], [-1.56, 2.691, -5.284], [-3.099, 5.384, -5.284], [-6.216, -3.586, -4.673], [-1.553, 4.481, -4.672], [-4.654, -0.9, -4.675], [-6.213, 1.79, -4.674], [-1.555, -0.894, -4.675], [-3.108, 1.788, -4.677], [-4.656, 4.485, -4.674], [-6.212, -3.586, -2.781], [-1.553, 4.483, -2.781], [-4.659, -0.897, -2.781], [-6.212, 1.793, -2.781], [-1.553, -0.897, -2.781], [-3.106, 1.793, -2.781], [-4.659, 4.483, -2.781], [-4.659, -2.69, -2.193], [-6.212, 0.0, -2.193], [-3.106, 0.0, -2.193], [-4.659, 2.69, -2.193], [0.0, 0.0, -2.193], [-1.553, 2.69, -2.193], [-3.106, 5.38, -2.193], [-4.659, -2.69, -0.294], [-6.212, 0.0, -0.294], [-3.106, 0.0, -0.294], [-4.659, 2.69, -0.294], [0.0, 0.0, -0.294], [-1.553, 2.69, -0.294], [-3.106, 5.38, -0.294], [-6.212, -3.586, 0.294], [-1.553, 4.483, 0.294], [-4.659, -0.897, 0.294], [-6.212, 1.793, 0.294], [-1.553, -0.897, 0.294], [-3.106, 1.793, 0.294], [-4.659, 4.483, 0.294], [-6.212, -3.586, 2.193], [-1.553, 4.483, 2.193], [-4.659, -0.897, 2.193], [-6.212, 1.793, 2.193], [-1.553, -0.897, 2.193], [-3.106, 1.793, 2.193], [-4.659, 4.483, 2.193], [-4.659, -2.69, 2.781], [-6.212, 0.0, 2.781], [-3.106, 0.0, 2.781], [-4.659, 2.69, 2.781], [0.0, 0.0, 2.781], [-1.553, 2.69, 2.781], [-3.106, 5.38, 2.781], [-4.658, -2.688, 4.705], [-6.207, -0.0, 4.689], [-3.106, 0.001, 4.69], [-4.657, 2.689, 4.688], [-0.001, 0.0, 4.693], [-1.555, 2.69, 4.693], [-3.107, 5.378, 4.689], [-6.217, -3.586, 5.258], [-1.55, 4.488, 5.252], [-4.654, -0.889, 5.266], [-6.209, 1.794, 5.253], [-1.558, -0.898, 5.256], [-3.108, 1.791, 5.263], [-4.654, 4.477, 5.261], [-1.545, 4.497, 7.162], [-6.209, 1.794, 7.164], [-1.558, -0.903, 7.17], [-6.224, -3.583, 7.187], [-3.109, 1.791, 7.187], [-4.654, 4.469, 7.189], [-4.646, -0.884, 7.203], [-4.656, -2.691, 7.689], [-1.556, 8.053, 7.71], [-1.572, 2.716, 7.719], [-6.214, 0.014, 7.737], [-3.097, 5.378, 7.735], [-4.666, 2.67, 7.755], [-3.079, 0.007, 7.767], [-1.564, 8.054, 9.618], [-1.584, 2.748, 9.644], [-4.666, -2.699, 9.632], [-3.097, 5.353, 9.653], [-6.198, 0.023, 9.672], [-4.682, 2.652, 9.702], [-3.053, 0.001, 9.73], [-6.274, -3.607, 10.09], [-4.64, -0.868, 10.154], [-4.642, 4.459, 10.188], [-3.088, 1.811, 10.322], [-1.497, -0.943, 10.339], [-1.537, 4.527, 10.33], [-6.262, 1.79, 10.338], [-4.785, -2.66, 11.791], [-1.07, 2.333, 12.35], [-1.674, 6.27, 12.531], [-4.796, 3.574, 12.642], [-5.664, -4.838, 12.756], [-2.564, -2.131, 12.808], [-6.178, -0.912, 12.976], [-3.269, 1.7, 13.092], [-2.472, 4.102, 13.668], [-5.66, 1.422, 13.721], [-1.629, -0.041, 13.871], [-4.722, -2.76, 14.125], [-4.126, -0.3, 14.78], [-1.033, 2.416, 14.875], [-1.47, 6.033, 15.116], [-4.556, 3.348, 15.14], [-7.13, 3.159, 15.31], [-4.028, 5.868, 15.328], [-4.786, -2.687, 16.411], [-1.674, 0.014, 16.308], [-5.57, 1.353, 16.324], [-2.453, 4.052, 16.316], [-3.98, -0.455, 17.389], [-0.894, 2.228, 17.435], [-6.555, -0.636, 17.499], [-3.446, 2.052, 17.477], [-3.882, 5.722, 17.869], [-7.015, 3.002, 17.867], [-4.886, -2.561, 18.746], [-1.775, 0.122, 18.708], [-5.501, 1.29, 18.819], [-2.408, 3.985, 18.822], [-1.826, 6.457, 19.677], [-4.94, 3.768, 19.681], [-3.835, -0.631, 20.03], [-0.737, 2.058, 20.054], [-6.403, -0.821, 20.134], [-3.289, 1.876, 20.118], [-5.586, 1.388, 21.185], [-2.505, 4.096, 21.201], [-4.815, -2.63, 21.219], [-1.717, 0.047, 21.198], [-4.802, 3.617, 22.267], [-1.696, 6.301, 22.25], [-5.797, -4.634, 22.344], [-2.695, -1.958, 22.422], [-3.135, 1.745, 22.714], [-6.293, -0.994, 22.726], [-5.716, 1.513, 23.521], [-2.631, 4.236, 23.591], [-4.766, -2.691, 23.736], [-1.644, 0.001, 23.666]]}, "structure_relaxed_in_r2scan": {"lattice_angstrom": [[-1.553, 8.069, 0.0], [-6.212, -5.38, 0.0], [2.016, 2.217, 39.428]], "species": ["Al", "Al", "Cu", "Al", "Al", "Cu", "Cu", "Al", "Cu", "Al", "Cu", "Cu", "Al", "Al", "Al", "Al", "N", "N", "N", "N", "N", "N", "N", "Al", "Al", "Al", "Al", "Al", "Al", "Al", "N", "N", "N", "N", "N", "N", "N", "Al", "Al", "Al", "Al", "Al", "Al", "Al", "N", "N", "N", "N", "N", "N", "N", "Al", "Al", "Al", "Al", "Al", "Al", "Al", "N", "N", "N", "N", "N", "N", "N", "Al", "Al", "Al", "Al", "Al", "Al", "Al", "N", "N", "N", "N", "N", "N", "N", "Al", "Al", "Al", "Al", "Al", "Al", "Al", "N", "N", "N", "N", "N", "N", "N", "Al", "Al", "Al", "Al", "Al", "Al", "Al", "N", "N", "N", "N", "N", "N", "N", "Al", "Al", "Al", "Al", "Al", "Al", "Al", "N", "N", "N", "N", "N", "N", "N", "Al", "Al", "Al", "Al", "Al", "Al", "Al", "N", "N", "N", "N", "N", "N", "N", "Al", "Al", "Al", "Al", "Al", "Al", "Al", "Cu", "Cu", "Cu", "Cu", "Al", "Al", "Al", "Al", "Cu", "Cu", "Cu", "Cu", "Al", "Al", "Al", "Al", "Cu", "Cu", "Al", "Al", "Cu", "Cu", "Cu", "Cu", "Al", "Al", "Al", "Al", "Cu", "Cu", "Cu", "Cu", "Al", "Al", "Al", "Al", "Cu", "Cu", "Al", "Al", "Cu", "Cu", "Cu", "Cu", "Al", "Al", "Al", "Al", "Cu", "Cu", "Cu", "Cu"], "cartesian_positions_angstrom": [[-6.146, -2.457, -15.044], [-3.1, 0.304, -14.773], [-2.97, 6.468, -14.416], [-3.581, 3.946, -14.463], [-6.649, 1.266, -14.468], [-6.116, 3.751, -14.035], [-1.334, 4.483, -13.466], [-3.74, -1.966, -13.311], [-4.506, 1.909, -13.267], [-0.708, 0.507, -13.184], [-5.913, -2.633, -12.646], [-3.067, 0.152, -12.222], [-2.107, 2.577, -12.163], [-5.738, -0.038, -12.163], [-2.952, 5.541, -12.114], [-6.144, 3.549, -11.45], [-4.68, -2.83, -10.247], [-7.63, 2.73, -10.285], [-6.129, -0.031, -10.275], [-1.664, 2.688, -10.265], [-3.068, 5.437, -10.254], [-4.777, 2.782, -10.23], [-3.093, 0.003, -10.197], [-1.489, -0.808, -9.721], [-4.598, -0.988, -9.706], [-1.518, 4.481, -9.713], [-3.219, 1.795, -9.688], [-6.299, -3.572, -9.638], [-4.607, 4.534, -9.583], [-6.198, 1.728, -9.584], [-1.527, -0.88, -7.792], [-1.542, 4.487, -7.793], [-4.652, -0.925, -7.783], [-3.139, 1.803, -7.771], [-6.241, -3.581, -7.745], [-4.636, 4.503, -7.714], [-6.21, 1.772, -7.713], [-3.103, -0.003, -7.21], [-3.076, 5.406, -7.17], [-1.583, 2.697, -7.177], [-4.667, -2.694, -7.167], [-6.196, -0.028, -7.165], [-0.0, 0.004, -7.161], [-4.662, 2.696, -7.152], [-4.661, -2.693, -5.268], [-6.208, -0.01, -5.267], [-3.104, -0.002, -5.29], [-4.661, 2.692, -5.259], [0.001, 0.003, -5.264], [-1.562, 2.694, -5.274], [-3.095, 5.388, -5.27], [-6.216, -3.583, -4.682], [-1.551, 4.483, -4.676], [-4.652, -0.899, -4.683], [-6.213, 1.79, -4.682], [-1.553, -0.891, -4.681], [-3.109, 1.79, -4.684], [-4.655, 4.487, -4.683], [-6.212, -3.586, -2.781], [-1.553, 4.483, -2.781], [-4.659, -0.897, -2.781], [-6.212, 1.793, -2.781], [-1.553, -0.897, -2.781], [-3.106, 1.793, -2.781], [-4.659, 4.483, -2.781], [-4.659, -2.69, -2.193], [-6.212, 0.0, -2.193], [-3.106, 0.0, -2.193], [-4.659, 2.69, -2.193], [0.0, 0.0, -2.193], [-1.553, 2.69, -2.193], [-3.106, 5.38, -2.193], [-4.659, -2.69, -0.294], [-6.212, 0.0, -0.294], [-3.106, 0.0, -0.294], [-4.659, 2.69, -0.294], [0.0, 0.0, -0.294], [-1.553, 2.69, -0.294], [-3.106, 5.38, -0.294], [-6.212, -3.586, 0.294], [-1.553, 4.483, 0.294], [-4.659, -0.897, 0.294], [-6.212, 1.793, 0.294], [-1.553, -0.897, 0.294], [-3.106, 1.793, 0.294], [-4.659, 4.483, 0.294], [-6.212, -3.586, 2.193], [-1.553, 4.483, 2.193], [-4.659, -0.897, 2.193], [-6.212, 1.793, 2.193], [-1.553, -0.897, 2.193], [-3.106, 1.793, 2.193], [-4.659, 4.483, 2.193], [-4.659, -2.69, 2.781], [-6.212, 0.0, 2.781], [-3.106, 0.0, 2.781], [-4.659, 2.69, 2.781], [0.0, 0.0, 2.781], [-1.553, 2.69, 2.781], [-3.106, 5.38, 2.781], [-4.661, -2.692, 4.688], [-6.209, -0.004, 4.679], [-3.108, -0.002, 4.679], [-4.66, 2.684, 4.678], [-0.005, -0.002, 4.682], [-1.559, 2.687, 4.681], [-3.11, 5.375, 4.679], [-6.22, -3.588, 5.27], [-1.552, 4.482, 5.262], [-4.656, -0.896, 5.276], [-6.213, 1.79, 5.264], [-1.561, -0.902, 5.268], [-3.11, 1.787, 5.277], [-4.66, 4.473, 5.27], [-1.548, 4.488, 7.155], [-6.219, 1.788, 7.158], [-1.564, -0.91, 7.165], [-6.23, -3.586, 7.175], [-3.113, 1.783, 7.182], [-4.664, 4.461, 7.174], [-4.648, -0.896, 7.186], [-4.663, -2.699, 7.733], [-1.565, 8.054, 7.737], [-1.575, 2.709, 7.758], [-6.212, 0.003, 7.758], [-3.106, 5.364, 7.752], [-4.673, 2.664, 7.78], [-3.089, -0.005, 7.798], [-1.585, 8.057, 9.624], [-1.591, 2.745, 9.661], [-4.672, -2.712, 9.635], [-3.107, 5.331, 9.64], [-6.187, 0.016, 9.657], [-4.69, 2.637, 9.694], [-3.059, -0.012, 9.731], [-6.282, -3.608, 10.17], [-4.645, -0.881, 10.235], [-4.646, 4.442, 10.237], [-3.096, 1.8, 10.347], [-1.507, -0.978, 10.344], [-1.526, 4.539, 10.352], [-6.28, 1.785, 10.337], [-4.773, -2.655, 11.858], [-1.019, 2.295, 12.478], [-1.655, 6.251, 12.501], [-4.75, 3.62, 12.692], [-5.611, -4.858, 12.806], [-2.565, -2.068, 12.838], [-6.15, -0.903, 12.993], [-3.26, 1.686, 13.085], [-2.455, 4.118, 13.747], [-5.63, 1.425, 13.788], [-1.584, -0.015, 13.936], [-4.706, -2.753, 14.199], [-4.101, -0.291, 14.834], [-1.001, 2.443, 14.952], [-1.447, 6.044, 15.115], [-4.549, 3.369, 15.168], [-7.102, 3.147, 15.352], [-3.986, 5.877, 15.357], [-4.781, -2.663, 16.474], [-1.67, 0.06, 16.369], [-5.557, 1.37, 16.375], [-2.428, 4.082, 16.368], [-3.986, -0.397, 17.451], [-0.909, 2.282, 17.516], [-6.544, -0.601, 17.582], [-3.446, 2.092, 17.546], [-3.874, 5.761, 17.917], [-7.015, 3.031, 17.922], [-4.863, -2.541, 18.8], [-1.749, 0.144, 18.767], [-5.496, 1.325, 18.867], [-2.409, 4.016, 18.868], [-1.802, 6.464, 19.73], [-4.908, 3.788, 19.734], [-3.81, -0.618, 20.088], [-0.727, 2.102, 20.136], [-6.361, -0.813, 20.2], [-3.251, 1.88, 20.163], [-5.574, 1.434, 21.238], [-2.501, 4.139, 21.254], [-4.792, -2.607, 21.278], [-1.698, 0.067, 21.256], [-4.81, 3.674, 22.328], [-1.694, 6.344, 22.299], [-5.786, -4.608, 22.415], [-2.673, -1.937, 22.478], [-3.115, 1.796, 22.753], [-6.296, -0.976, 22.766], [-5.688, 1.536, 23.59], [-2.593, 4.261, 23.651], [-4.752, -2.667, 23.791], [-1.634, 0.03, 23.726]]}}], "run_times": ["structure search with the learned potential PET-MAD (194 atoms): 1,240 s on 16 vCPUs (AMD EPYC).", "r²SCAN relaxation in our DFT code (194 atoms): 247 s on 16 vCPUs (Intel Xeon).", "r²SCAN single point in our DFT code (194 atoms): 911 s on 16 vCPUs (AMD EPYC)."]}